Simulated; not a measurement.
{"material": "SrZrO₃/SrZr₀.₇₅Hf₀.₂₅O₃ on SrZrO₃(001)", "family": "junctions of perovskite oxides", "design": {"substrate": "SrZrO3", "face": "001", "first": "SrZrO3", "second": "SrZr0.75Hf0.25O3"}, "junction": "SrZrO₃/SrZr₀.₇₅Hf₀.₂₅O₃ on SrZrO₃(001)", "structure": "perovskite", "substrate": "SrZrO₃", "face": "(001)", "method": {"program": "dft", "version": "0.2.0 for most permittivities and relaxations of superlattices", "settings": "PAW at 520 eV. Each layer is relaxed in r²SCAN as a strained bulk crystal. Its band edges are those of a dielectric-dependent hybrid, which is PBE0 with its share of exact exchange set once to the inverse of the layer's electronic permittivity in r²SCAN. r²SCAN adds the shifts from a finer k-mesh and from spin–orbit coupling. The potentials at the atoms of an r²SCAN superlattice line up the two layers, whose middles are held while the interfaces relax, and the barriers are the mean of its two interfaces'."}, "check_against_measurements": {"summary": "The barrier for holes was compared with five measured junctions (Schafranek et al., 2011; Treske et al., 2015; Baniecki et al., 2017; Kim et al., 2019; Hoffmann et al., 2026), which are too few for a verdict. Two of the five are photoemission values that their authors think 0.3 and 0.4 eV too small, and two more junctions were left out since laboratories disagree. Its mean error was 0.58 eV in a value, more than the measured values' mean size of 0.34 eV, and 0.43 eV in a change between two junctions, which beats predicting no change (0.73 eV) only through one of the five. Two barriers calculated as 1.1 eV were measured as 0.16 and 0.30 eV, and one calculated as −0.54 eV as 0.15 eV. HSE06, which hadn't been chosen beforehand, did better on the same five, with 0.37 eV in a value and 0.16 eV in a change. The barrier for electrons did worse than predicting no change, with a mean error of 1.2 eV on six junctions, whose values were derived from valence offsets and gaps, or from tunnelling fits that their authors call underestimates (Kim et al., 2017 and 2019; Cho et al., 2021). Alloys and the gaps are unchecked.", "properties": {"barrier for holes": {"bar": "missed, with too few cases, an error in a change of 0.43 eV, against a bar of 0.35 and 0.73 for predicting no change, and an error in a value of 0.58 eV, against a bar of 0.17", "least_change_taken_as_resolved": "0.75 eV"}}, "failed": {"barrier for electrons": "an error in a change of 0.83 eV, against a bar of 0.13 and 0.27 for predicting no change"}}, "warnings": "An alloy is one small ordered cell, the interfaces are undoped, and the atoms don't vibrate. Whether a layer could be grown, or would relax its strain, separate or take another structure, is untested. Each bulk layer keeps a centre of inversion, so a ferroelectric is calculated unpolarised. The superlattice's free planes can polarise. In five junctions with a titanate, barring their moves in the plane changed the r²SCAN line-up by up to 0.05 eV. Relaxed in the DFT code's r²SCAN, eleven alloys' lattice constants lay from 0.1% below to 0.8% above the interpolated ones, so an alloy's strains can be out by that much. Two B cations in equal amounts are in rock-salt order, whose gap may be far from a random alloy's. The layers share an AO plane at one interface and a BO₂ plane at the other, and the barriers are the mean of the two. Those planes leave no charge even where the cations' valences differ, so any electron gas is left out.", "definitions": "The barrier for electrons is the second layer's conduction edge less the first's, and that for holes is the first's valence edge less the second's. Of the four methods, the last is the result, and the only one that the check against measurements speaks of. The substrate only sets the lattice in the plane. Strain is positive under tension, against a lattice that in an alloy is interpolated linearly between calculated ones.", "barriers_from_the_first_layer_into_the_second_eV": {"r²SCAN": {"electrons": 0.088, "holes": -0.008}, "HSE06": {"electrons": 0.097, "holes": -0.01}, "dielectric-dependent hybrid": {"electrons": 0.104, "holes": 0.002}, "that hybrid with spin–orbit coupling": {"electrons": 0.099, "holes": 0.002}}, "calculated_alignment": "between straddling and staggered, as one barrier is under 0.1 eV", "layers": [{"material": "SrZrO₃", "is_an_ordered_model_of_an_alloy": false, "strains_along_the_cell_vectors_in_the_plane_percent": [0.0, 0.0], "principal_strains_in_the_plane_percent": [0.0, 0.0], "strain_along_the_growth_percent": -0.1, "mean_bonds_A": {"Zr–O": 2.1}, "mean_B_O_B_angles_degrees": {"in the plane": 156.2, "across the plane": 155.5}, "electronic_permittivity_r2scan": 4.25, "share_of_exact_exchange": 0.236, "orbitals_of_the_edges_r2scan": {"valence": {"O 2p": 0.979, "Sr 5s": 0.009}, "conduction": {"O 2p": 0.024, "Zr 4d": 0.976}}, "gap_eV": {"r²SCAN": 4.283, "HSE06": 5.302, "dielectric-dependent hybrid": 5.932, "that hybrid with spin–orbit coupling": 5.925}, "structure_before_relaxing_A": {"symbols": ["O", "O", "O", "O", "O", "O", "O", "O", "O", "O", "O", "O", "Zr", "Zr", "Zr", "Zr", "Sr", "Sr", "Sr", "Sr"], "cell": [[5.812, 0.0, 0.0], [0.0, 5.812, 0.0], [0.0, 0.0, 8.22]], "positions": [[1.3077, 1.5983, -0.205485], [4.2137, 1.3077, 0.205485], [1.5983, 4.5043, -0.205485], [4.5043, 4.2137, 0.205485], [0.290621, 0.0, 2.055], [2.615379, 2.906, 2.055], [1.3077, 1.5983, 4.315485], [4.2137, 1.3077, 3.904515], [1.5983, 4.5043, 4.315485], [4.5043, 4.2137, 3.904515], [-0.290621, 0.0, 6.165], [3.196621, 2.906, 6.165], [0.0, 0.0, 0.0], [2.906, 2.906, 0.0], [0.0, 0.0, 4.11], [2.906, 2.906, 4.11], [2.906, 0.0, 2.055], [0.0, 2.906, 2.055], [2.906, 0.0, 6.165], [0.0, 2.906, 6.165]]}, "structure_after_relaxing_A": {"symbols": ["O", "O", "O", "O", "O", "O", "O", "O", "O", "O", "O", "O", "Zr", "Zr", "Zr", "Zr", "Sr", "Sr", "Sr", "Sr"], "cell": [[5.812, 0.0, 0.0], [0.0, 5.812, 0.0], [0.0, 0.0, 8.211578]], "positions": [[1.249176, 1.657868, 7.889033], [4.155176, 1.248132, 0.322545], [1.656824, 4.563868, 7.889033], [4.562824, 4.154132, 0.322545], [0.433001, 0.10454, 2.052894], [2.472999, 3.01054, 2.052894], [1.249176, 1.657868, 4.428333], [4.155176, 1.248132, 3.783244], [1.656824, 4.563868, 4.428333], [4.562824, 4.154132, 3.783244], [5.378999, -0.10454, 6.158683], [3.339001, 2.80146, 6.158683], [0.0, 0.0, 0.0], [2.906, 2.906, 0.0], [0.0, 0.0, 4.105789], [2.906, 2.906, 4.105789], [2.941757, -0.168638, 2.052894], [-0.035757, 2.737362, 2.052894], [2.870243, 0.168638, 6.158683], [0.035757, 3.074638, 6.158683]]}}, {"material": "SrZr₀.₇₅Hf₀.₂₅O₃", "is_an_ordered_model_of_an_alloy": true, "strains_along_the_cell_vectors_in_the_plane_percent": [0.14, 0.14], "principal_strains_in_the_plane_percent": [0.14, 0.14], "strain_along_the_growth_percent": -0.17, "mean_bonds_A": {"Zr–O": 2.1, "Hf–O": 2.087}, "mean_B_O_B_angles_degrees": {"in the plane": 156.8, "across the plane": 155.8}, "electronic_permittivity_r2scan": 4.2, "share_of_exact_exchange": 0.238, "orbitals_of_the_edges_r2scan": {"valence": {"O 2p": 0.988}, "conduction": {"O 2p": 0.023, "Zr 4d": 0.862, "Hf 5d": 0.113}}, "gap_eV": {"r²SCAN": 4.363, "HSE06": 5.388, "dielectric-dependent hybrid": 6.037, "that hybrid with spin–orbit coupling": 6.027}, "structure_before_relaxing_A": {"symbols": ["O", "O", "O", "O", "O", "O", "O", "O", "O", "O", "O", "O", "Zr", "Zr", "Zr", "Hf", "Sr", "Sr", "Sr", "Sr"], "cell": [[5.812, 0.0, 0.0], [0.0, 5.812, 0.0], [0.0, 0.0, 8.201219]], "positions": [[1.3077, 1.5983, -0.205033], [4.2137, 1.3077, 0.205033], [1.5983, 4.5043, -0.205033], [4.5043, 4.2137, 0.205033], [0.290597, 0.0, 2.050305], [2.615403, 2.906, 2.050305], [1.3077, 1.5983, 4.305643], [4.2137, 1.3077, 3.895577], [1.5983, 4.5043, 4.305643], [4.5043, 4.2137, 3.895577], [-0.290597, 0.0, 6.150914], [3.196597, 2.906, 6.150914], [0.0, 0.0, 0.0], [2.906, 2.906, 0.0], [0.0, 0.0, 4.10061], [2.906, 2.906, 4.10061], [2.906, 0.0, 2.050305], [0.0, 2.906, 2.050305], [2.906, 0.0, 6.150914], [0.0, 2.906, 6.150914]]}, "structure_after_relaxing_A": {"symbols": ["O", "O", "O", "O", "O", "O", "O", "O", "O", "O", "O", "O", "Zr", "Zr", "Zr", "Hf", "Sr", "Sr", "Sr", "Sr"], "cell": [[5.812, 0.0, 0.0], [0.0, 5.812, 0.0], [0.001147, -0.001092, 8.193955]], "positions": [[1.247854, 1.659492, 7.875103], [4.152711, 1.245999, 0.316487], [1.660437, 4.564908, 7.877469], [4.565294, 4.151416, 0.318852], [0.42967, 0.102006, 2.049702], [2.481706, 3.003704, 2.057582], [1.272999, 1.645587, 4.41291], [4.166326, 1.269685, 3.782711], [1.646822, 4.541222, 4.411244], [4.540148, 4.16532, 3.781045], [5.383477, -0.103099, 6.144254], [3.331442, 2.807203, 6.136374], [-0.0, 0.0, -0.0], [2.906, 2.906, -0.0], [0.000574, -0.000546, 4.096978], [2.906574, 2.905454, 4.096978], [2.940692, -0.1633, 2.054786], [-0.033653, 2.743889, 2.054223], [2.872455, 0.162207, 6.13917], [0.034801, 3.067019, 6.139733]]}}], "superlattice": {"thicknesses_A": {"SrZr₀.₇₅Hf₀.₂₅O₃": 22.5, "SrZrO₃": 26.7}, "atoms_held": [1, 3, 6, 8, 11, 14, 17, 20, 23, 26, 29, 31, 34, 36, 39, 42, 45, 48, 51, 53, 56, 59, 63, 66, 70, 73, 76, 79, 82, 85, 89, 92, 95, 98, 102, 105, 108, 111, 115, 118], "structure_before_relaxing_A": {"symbols": ["O", "O", "O", "O", "O", "O", "O", "O", "O", "O", "O", "O", "O", "O", "O", "O", "O", "O", "O", "O", "O", "O", "O", "O", "O", "O", "O", "O", "O", "O", "O", "O", "O", "Zr", "Zr", "Zr", "Zr", "Zr", "Zr", "Zr", "Zr", "Hf", "Hf", "Hf", "Sr", "Sr", "Sr", "Sr", "Sr", "Sr", "Sr", "Sr", "Sr", "Sr", "Sr", "O", "O", "O", "O", "O", "O", "O", "O", "O", "O", "O", "O", "O", "O", "O", "O", "O", "O", "O", "O", "O", "O", "O", "O", "O", "O", "O", "O", "O", "O", "O", "O", "O", "O", "O", "O", "O", "O", "O", "Zr", "Zr", "Zr", "Zr", "Zr", "Zr", "Zr", "Zr", "Zr", "Zr", "Zr", "Zr", "Zr", "Sr", "Sr", "Sr", "Sr", "Sr", "Sr", "Sr", "Sr", "Sr", "Sr", "Sr", "Sr", "Sr"], "cell": [[5.812, 0.0, 0.0], [0.0, 5.812, 0.0], [0.003154, -0.003003, 49.221005]], "positions": [[1.249861, 1.657581, 48.902152], [1.247854, 1.659492, 7.875103], [1.249001, 1.6584, 16.069058], [4.153858, 1.244907, 8.510442], [4.155005, 1.243815, 16.704397], [1.662444, 4.562997, 48.904518], [1.660437, 4.564908, 7.877469], [1.661584, 4.563816, 16.071424], [4.566441, 4.150324, 8.512807], [4.567588, 4.149232, 16.706762], [0.42967, 0.102006, 2.049702], [0.430817, 0.100914, 10.243657], [0.431964, 0.099822, 18.437612], [2.481706, 3.003704, 2.057582], [2.482853, 3.002612, 10.251537], [2.484, 3.00152, 18.445492], [1.272999, 1.645587, 4.41291], [1.274146, 1.644495, 12.606865], [1.275293, 1.643403, 20.80082], [4.166326, 1.269685, 3.782711], [4.167473, 1.268593, 11.976666], [4.16862, 1.267501, 20.170621], [1.646822, 4.541222, 4.411244], [1.647969, 4.54013, 12.605199], [1.649116, 4.539038, 20.799154], [4.540148, 4.16532, 3.781045], [4.541295, 4.164228, 11.975], [4.542442, 4.163136, 20.168955], [5.383477, 5.708901, 6.144254], [5.384624, 5.707809, 14.338209], [3.331442, 2.807203, 6.136374], [3.332589, 2.806111, 14.330329], [3.333736, 2.805019, 22.524284], [-0.0, 0.0, -0.0], [0.001147, 5.810908, 8.193955], [0.002294, 5.809816, 16.38791], [2.907147, 2.904908, 8.193955], [2.908294, 2.903816, 16.38791], [0.000574, 5.811454, 4.096978], [0.001721, 5.810362, 12.290933], [0.002868, 5.80927, 20.484888], [2.906574, 2.905454, 4.096978], [2.907721, 2.904362, 12.290933], [2.908868, 2.90327, 20.484888], [2.940692, 5.6487, 2.054786], [2.941839, 5.647608, 10.248741], [2.942986, 5.646516, 18.442696], [5.778347, 2.743889, 2.054223], [5.779494, 2.742797, 10.248178], [5.780641, 2.741705, 18.442133], [2.872455, 0.162207, 6.13917], [2.873602, 0.161115, 14.333125], [0.034801, 3.067019, 6.139733], [0.035948, 3.065927, 14.333688], [0.037095, 3.064835, 22.527643], [1.25233, 1.654865, 24.263726], [1.25233, 1.654865, 32.475304], [1.25233, 1.654865, 40.686882], [4.15833, 1.245129, 24.908816], [4.15833, 1.245129, 33.120394], [4.15833, 1.245129, 41.331972], [4.155176, 1.248132, 0.322545], [1.659978, 4.560865, 24.263726], [1.659978, 4.560865, 32.475304], [1.659978, 4.560865, 40.686882], [4.565978, 4.151129, 24.908816], [4.565978, 4.151129, 33.120394], [4.565978, 4.151129, 41.331972], [4.562824, 4.154132, 0.322545], [0.436155, 0.101537, 26.639165], [0.436155, 0.101537, 34.850743], [0.436155, 0.101537, 43.062321], [2.476153, 3.007537, 26.639165], [2.476153, 3.007537, 34.850743], [2.476153, 3.007537, 43.062321], [1.25233, 1.654865, 29.014604], [1.25233, 1.654865, 37.226182], [1.25233, 1.654865, 45.43776], [4.15833, 1.245129, 28.369515], [4.15833, 1.245129, 36.581093], [4.15833, 1.245129, 44.792671], [1.659978, 4.560865, 29.014604], [1.659978, 4.560865, 37.226182], [1.659978, 4.560865, 45.43776], [4.565978, 4.151129, 28.369515], [4.565978, 4.151129, 36.581093], [4.565978, 4.151129, 44.792671], [5.382153, 5.704457, 22.533376], [5.382153, 5.704457, 30.744954], [5.382153, 5.704457, 38.956532], [5.382153, 5.704457, 47.16811], [3.342155, 2.798457, 30.744954], [3.342155, 2.798457, 38.956532], [3.342155, 2.798457, 47.16811], [0.003154, 5.808997, 24.586271], [0.003154, 5.808997, 32.797849], [0.003154, 5.808997, 41.009427], [2.909154, 2.902997, 24.586271], [2.909154, 2.902997, 32.797849], [2.909154, 2.902997, 41.009427], [2.906, 2.906, 0.0], [0.003154, 5.808997, 28.69206], [0.003154, 5.808997, 36.903638], [0.003154, 5.808997, 45.115216], [2.909154, 2.902997, 28.69206], [2.909154, 2.902997, 36.903638], [2.909154, 2.902997, 45.115216], [2.944911, 5.640359, 26.639165], [2.944911, 5.640359, 34.850743], [2.944911, 5.640359, 43.062321], [5.779397, 2.734359, 26.639165], [5.779397, 2.734359, 34.850743], [5.779397, 2.734359, 43.062321], [2.873397, 0.165635, 22.533376], [2.873397, 0.165635, 30.744954], [2.873397, 0.165635, 38.956532], [2.873397, 0.165635, 47.16811], [0.038911, 3.071635, 30.744954], [0.038911, 3.071635, 38.956532], [0.038911, 3.071635, 47.16811]]}, "structure_after_relaxing_A": {"symbols": ["O", "O", "O", "O", "O", "O", "O", "O", "O", "O", "O", "O", "O", "O", "O", "O", "O", "O", "O", "O", "O", "O", "O", "O", "O", "O", "O", "O", "O", "O", "O", "O", "O", "Zr", "Zr", "Zr", "Zr", "Zr", "Zr", "Zr", "Zr", "Hf", "Hf", "Hf", "Sr", "Sr", "Sr", "Sr", "Sr", "Sr", "Sr", "Sr", "Sr", "Sr", "Sr", "O", "O", "O", "O", "O", "O", "O", "O", "O", "O", "O", "O", "O", "O", "O", "O", "O", "O", "O", "O", "O", "O", "O", "O", "O", "O", "O", "O", "O", "O", "O", "O", "O", "O", "O", "O", "O", "O", "O", "Zr", "Zr", "Zr", "Zr", "Zr", "Zr", "Zr", "Zr", "Zr", "Zr", "Zr", "Zr", "Zr", "Sr", "Sr", "Sr", "Sr", "Sr", "Sr", "Sr", "Sr", "Sr", "Sr", "Sr", "Sr", "Sr"], "cell": [[5.812, 0.0, 0.0], [0.0, 5.812, 0.0], [0.003154, -0.003003, 49.221005]], "positions": [[1.250692, 1.657171, 48.899392], [1.247854, 1.659492, 7.875103], [1.248569, 1.658163, 16.069525], [4.153858, 1.244907, 8.510442], [4.154523, 1.242851, 16.705401], [1.661051, 4.561836, 48.900935], [1.660437, 4.564908, 7.877469], [1.661821, 4.563689, 16.07159], [4.566441, 4.150324, 8.512807], [4.567896, 4.148169, 16.707724], [0.430095, 0.101677, 2.047433], [0.430817, 0.100914, 10.243657], [0.431011, 0.098658, 18.439624], [2.480326, 3.004039, 2.058619], [2.482853, 3.002612, 10.251537], [2.483951, 3.000761, 18.446716], [1.273097, 1.645598, 4.412944], [1.274146, 1.644495, 12.606865], [1.274678, 1.643096, 20.803585], [4.166754, 1.269868, 3.781745], [4.167473, 1.268593, 11.976666], [4.167797, 1.266394, 20.172364], [1.647142, 4.541546, 4.411733], [1.647969, 4.54013, 12.605199], [1.648384, 4.538384, 20.802095], [4.540355, 4.16526, 3.780165], [4.541295, 4.164228, 11.975], [4.542264, 4.162424, 20.171222], [5.383745, 5.709121, 6.143708], [5.384624, 5.707809, 14.338209], [3.331769, 2.807266, 6.13644], [3.332589, 2.806111, 14.330329], [3.334548, 2.804365, 22.525063], [-0.001014, 0.000462, -0.003002], [0.001147, 5.810908, 8.193955], [0.0022, 5.809212, 16.388731], [2.907147, 2.904908, 8.193955], [2.908174, 2.903271, 16.388497], [0.000999, 5.811433, 4.095871], [0.001721, 5.810362, 12.290933], [0.002323, 5.808889, 20.487915], [2.90664, 2.905529, 4.097185], [2.907721, 2.904362, 12.290933], [2.908737, 2.902986, 20.486778], [2.94127, 5.648032, 2.054866], [2.941839, 5.647608, 10.248741], [2.942932, 5.645348, 18.444018], [5.777437, 2.742659, 2.053614], [5.779494, 2.742797, 10.248178], [5.780099, 2.740266, 18.443781], [2.872455, 0.162709, 6.139258], [2.873602, 0.161115, 14.333125], [0.035163, 3.067707, 6.139542], [0.035948, 3.065927, 14.333688], [0.037437, 3.065453, 22.530136], [1.251624, 1.655565, 24.263771], [1.25233, 1.654865, 32.475304], [1.252178, 1.655264, 40.686581], [4.157755, 1.24478, 24.903294], [4.15833, 1.245129, 33.120394], [4.15816, 1.245031, 41.332116], [4.153483, 1.246616, 0.319649], [1.661728, 4.562411, 24.264816], [1.659978, 4.560865, 32.475304], [1.660213, 4.561196, 40.686731], [4.567528, 4.149251, 24.905245], [4.565978, 4.151129, 33.120394], [4.566238, 4.151048, 41.332071], [4.563917, 4.153368, 0.320608], [0.43569, 0.102493, 26.639486], [0.436155, 0.101537, 34.850743], [0.436619, 0.102241, 43.061654], [2.477746, 3.007735, 26.636201], [2.476153, 3.007537, 34.850743], [2.476153, 3.007941, 43.062427], [1.251686, 1.655882, 29.013647], [1.25233, 1.654865, 37.226182], [1.252176, 1.655328, 45.437448], [4.157445, 1.24455, 28.368607], [4.15833, 1.245129, 36.581093], [4.158273, 1.245076, 44.792771], [1.660329, 4.561423, 29.013398], [1.659978, 4.560865, 37.226182], [1.660862, 4.561655, 45.437175], [4.566512, 4.150798, 28.368458], [4.565978, 4.151129, 36.581093], [4.566609, 4.150651, 44.792255], [5.38516, 5.706787, 22.536445], [5.382166, 5.704307, 30.744814], [5.382153, 5.704457, 38.956532], [5.382131, 5.703644, 47.165888], [3.341779, 2.798466, 30.74421], [3.342155, 2.798457, 38.956532], [3.341407, 2.798579, 47.169172], [0.004465, 5.808502, 24.587099], [0.003154, 5.808997, 32.797849], [0.003178, 5.809146, 41.009151], [2.909173, 2.903077, 24.58208], [2.909154, 2.902997, 32.797849], [2.909176, 2.903118, 41.009473], [2.905984, 2.906162, 0.00211], [0.002884, 5.809308, 28.691926], [0.003154, 5.808997, 36.903638], [0.003598, 5.809036, 45.114097], [2.909201, 2.903193, 28.690634], [2.909154, 2.902997, 36.903638], [2.909275, 2.903174, 45.115494], [2.944741, 5.640578, 26.636862], [2.944911, 5.640359, 34.850743], [2.944891, 5.640443, 43.062332], [5.780141, 2.734813, 26.637704], [5.779397, 2.734359, 34.850743], [5.779621, 2.734417, 43.062015], [2.874312, 0.160394, 22.528928], [2.873382, 0.165816, 30.744276], [2.873397, 0.165635, 38.956532], [2.873929, 0.165701, 47.168277], [0.038871, 3.07183, 30.744514], [0.038911, 3.071635, 38.956532], [0.038237, 3.07124, 47.167499]]}}, "run_times": ["r²SCAN relaxation of a strained layer in the DFT code, 4 runs (20 atoms): 34 to 69 s each on 16 vCPUs (AMD EPYC).", "r²SCAN bands and permittivity of a strained layer in the DFT code, 2 runs (20 atoms): 96 to 98 s each on 16 vCPUs (AMD EPYC, Intel Xeon).", "r²SCAN, HSE06, dielectric-dependent hybrid and spin–orbit levels of a strained layer in the DFT code, 2 runs (20 atoms): 230 to 235 s each on 16 vCPUs (AMD EPYC, Intel Xeon).", "r²SCAN relaxation of the superlattice (120 atoms): 657 s on 16 vCPUs (Intel Xeon)."]}